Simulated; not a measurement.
{"formula": "CaAg2", "space_group": "Imma", "property": "electron–phonon coupling and superconductivity", "method": {"name": "Harmonic phonons and their coupling to the electrons by linear response in r²SCAN, without spin–orbit coupling, and then the isotropic Eliashberg equations, with an assumed μ* of 0.13, the conventional value (arXiv:cond-mat/9604124), which we take at the phonons' root mean square energy", "program": "dft", "known_error": "In our tests on 39 superconductors it gave 0.3 to 5.5 times the measured transition temperature, and typically 1.3 times, on 20 its λ was typically 1.5 times the value inferred from experiment, and a few metals that hardly superconduct, or don't, got transitions of up to 12 K."}, "notes": ["The mesh of phonons stands for a supercell 12 Å wide. The electrons' smearing of 0.4 eV, with which the phonons were calculated, can hide a weak charge-density wave. For the sums over the Fermi surface, the phonons and their coupling were interpolated onto a much denser mesh.", "With an eighth of the points on the mesh for the Fermi surface, λ comes out within 1%. The full mesh's density of states is within 3% of the converged one. The phonons' own mesh wasn't refined. At q = (0, 0.5, 0.5) and q = (0.5, 0, 0.5) in the reciprocal axes of the cell that is given, where a distortion would double the primitive cell, the phonons are merely interpolated, so an instability there could be missed.", "A transition temperature of zero means that none was found down to 0.1 K."], "caution": "The crystal's structure or ground state is in some doubt; see the notes after the results.", "structure": {"cell": {"a": 4.688, "b": 7.262, "c": 8.118}, "sites": [["Ca", "4e", 0, 0.25, 0.0466], ["Ag", "8h", 0, 0.0519, 0.6624]], "relaxed_in": "r²SCAN", "starting_structure": "a calculated one from the Materials Project"}, "values": {"electron_phonon_coupling_lambda": 0.19, "lambda_by_the_element_that_moves": {"Ca": 0.05, "Ag": 0.15}, "three_lowest_branches_share_of_lambda_percent": 39, "most_strongly_coupled_share_of_the_zone_that_gives_half_of_lambda_percent": 44, "superconducting_temperature_K": 0.0, "superconducting_temperature_at_other_mu_star_K": {"0.10": 0, "0.16": 0}, "superconducting_temperature_anisotropic_K": 0.0, "sommerfeld_coefficient_with_phonon_enhancement_mJ_per_K2_per_mol_of_formula_units": 2.9, "states_of_both_spins_at_fermi_level_per_eV_per_atom": 0.34, "plasma_energy_eV": 5.3, "root_mean_square_fermi_speed_1e6_m_per_s": 0.84, "coupling_weighted_logarithmic_mean_phonon_energy_meV": 9.0, "coupling_weighted_root_mean_square_phonon_energy_meV": 12, "lambda_times_mean_square_phonon_energy_meV2": 30, "phonon_energy_below_which_half_of_lambda_lies_meV": 9.8, "highest_phonon_energy_meV": 24}, "ground_state": {"method": "r²SCAN", "program": "dft", "energy_above_hull_meV_per_atom": 0, "magnetic_order": "none"}, "notes_on_the_results": {"notes": ["The remaining notes are on the crystal's structure and ground state.", "Learned potentials relaxed some other structures of this formula and put them higher, and DFT didn't calculate them, so one may still be lower."]}, "run_times": {"this_property": ["r²SCAN single point, 2 runs (6 atoms): 7 s (75 k-points) and 16 s (648 k-points) on 4 vCPUs (AMD EPYC).", "r²SCAN relaxation (6 atoms, 288 k-points, 4 steps): 19 s on 4 vCPUs (AMD EPYC).", "r²SCAN DFPT electron–phonon coupling with its ground state, Boltzmann resistivity and Eliashberg equations (6 atoms, 432 k-points, 16-point q-mesh, 8,192-point fine k- and q-mesh): 52 min on 60 vCPUs (AMD EPYC).", "Together these used 52 vCPU-hours."]}}